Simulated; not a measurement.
{"formula": "Sc2Rh4InGa", "space_group": "P4/mmm", "property": "relaxed structure and formation energy", "method": {"name": "r²SCAN", "program": "dft", "known_error": "On alloys and other crystals with few anions or none in our tests, it missed measured formation enthalpies by 0.05 eV per atom and volumes by 1.5% on average. Its competing phases and elements may have used any of our builds. Put on one zero, their energies agreed within 0.13 meV per atom in nine of ten, but about one magnetic run in fifty ended in another state."}, "notes": ["A learned potential took the relaxation's first steps, and DFT finished it. No distortion of lower symmetry was looked for, except any that an order of spins or orbitals brings, so the crystal may be unstable against one.", "The hull is built from a list of measured and predicted phases of these elements, in the same method. Most of those were relaxed by a learned potential and then loosely by DFT, which in a few left the potential's cell as it was.", "In our tests the cohesive energies of 22 transition metals missed by 0.4 eV per atom on average, and a compound carries its elements' errors in proportion.", "The states at the Fermi level are averaged over about 0.1 eV.", "A label such as Sc1 counts that element's sites, in the structure's order.", "The formation energy is relative to hcp Sc (ferromagnetic in r²SCAN, unlike the real metal; the moments lower that metal by about 40 meV per Sc atom), fcc Rh, tetragonal In and α-Ga.", "Our list of phases has no other structure of this formula, so none was compared."], "values": {"formation_energy_eV_per_atom": -0.971, "energy_above_hull_meV_per_atom": 10, "cohesive_energy_eV_per_atom": 5.35, "band_gap_eV": 0.0, "states_at_fermi_level_per_eV_per_atom": 0.14, "unenhanced_sommerfeld_coefficient_mJ_per_K2_per_mol_of_atoms": 0.34, "density_g_per_cm3": 9.16, "volume_Å3_per_atom": 15.55, "magnetic_order": "none", "dimensions_of_bonding": 3, "is_polar": false, "nearest_neighbours_Å": {"Rh–Ga": 2.69, "Sc–Rh": 2.69, "Rh–In": 2.76}, "neighbours": {"Sc1": "8 Rh at 2.69 Å, 4 Ga at 3.14 Å and 2 In at 3.15 Å", "Sc2": "8 Rh at 2.76 Å, 4 In at 3.14 Å and 2 Ga at 3.15 Å", "Rh": "4 Sc (2 at 2.69 and 2 at 2.76 Å), 2 Ga at 2.69 Å, 2 In at 2.76 Å and 5 Rh (1 at 3.03 and 4 at 3.14 Å)", "In": "8 Rh at 2.76 Å and 6 Sc (4 at 3.14 and 2 at 3.15 Å)", "Ga": "8 Rh at 2.69 Å and 6 Sc (4 at 3.14 and 2 at 3.15 Å)"}, "lowest_mixture_of_other_formulas": [{"formula": "ScRh2Ga", "space_group": "Fm-3m", "share_of_atoms": 0.5, "formation_energy_eV_per_atom": -1.038, "structure_is_from": "the Materials Project"}, {"formula": "ScRh2In", "space_group": "Fm-3m", "share_of_atoms": 0.5, "formation_energy_eV_per_atom": -0.926, "structure_is_from": "the Materials Project"}], "energy_above_that_mixture_meV_per_atom": 10}, "structure": {"cell": {"a": 4.441, "c": 6.308}, "sites": [["Sc", "1a", 0, 0, 0], ["Sc", "1d", 0.5, 0.5, 0.5], ["Rh", "4i", 0, 0.5, 0.2405], ["In", "1b", 0, 0, 0.5], ["Ga", "1c", 0.5, 0.5, 0]], "relaxed_in": "r²SCAN", "before_relaxation": {"source": "a calculated one from the Open Quantum Materials Database", "space_group": "P4/mmm", "cell": {"a": 4.478, "c": 6.368}, "sites": [["Sc", "1a", 0, 0, 0], ["Sc", "1d", 0.5, 0.5, 0.5], ["Rh", "4i", 0, 0.5, 0.2405], ["In", "1b", 0, 0, 0.5], ["Ga", "1c", 0.5, 0.5, 0]]}}, "notes_on_the_results": {"notes": ["No lower state came from starting with parallel spins.", "Its electrons could fill whole bands, but these overlap the next by at least 0.82 eV."]}, "run_times": {"relaxation_and_ground_state": ["The learned potential PET-MAD, first guess at the structure, which DFT may not use (8 atoms): 15 s on 4 vCPUs (Intel Xeon).", "r²SCAN single point, 5 runs (8 atoms): from 7 s (256 k-points, light settings) to 13 s (720 k-points) on 4 vCPUs (AMD EPYC), summing to 52 s.", "r²SCAN relaxation (8 atoms, 294 k-points, 5 steps): 17 s on 4 vCPUs (AMD EPYC).", "r²SCAN single point with band energies (8 atoms, 392 k-points, bands at 186 k-points): 19 s on 4 vCPUs (AMD EPYC).", "Together these used 6.9 vCPU-minutes."]}}